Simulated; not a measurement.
{"material": "amorphous Ge₀.₆Al₀.₄O₁.₈ on Si", "family": "amorphous insulators on silicon, germanium and other cubic channels", "design": {"channel": "Si", "host": "Ge", "guest": "Al", "share": 0.4, "nitrogen": 0}, "what": "one cell of amorphous Ge₀.₆Al₀.₄O₁.₈", "formula": "Al16Ge24O72", "method": "Quenched from the melt with the learned potential PET-MAD, which also gave the vibrations, and relaxed with its cell in r²SCAN (our DFT code). The gap with vibrations is from one snapshot, so its difference from the gap at rest is noisy. A gap is at Γ. It passes over one filled level for every 20 anions, and up to as many empty ones that are spread over fewer than ten atoms. The optical permittivity is from r²SCAN in VASP.", "check_against_measurements": {"summary": "This method failed its check, against internal photoemission from one group on 12 channels and photoemission from seven groups on silicon. Between channels, a change in the insulator's conduction edge over the channel's valence edge was 0.68 eV off (root mean square), where 0.5 was allowed and predicting no change gives 0.70. A change of insulator was 0.69 eV off for electrons, against 0.64, and 0.87 for holes, against 0.92. Without silica, both were about twice as far off as predicting no change. Against internal photoemission, the conduction edges of insulators other than silica lay 0.5 eV too low on silicon, on average, and 0.5 eV too high on germanium. Barriers for holes were 0.7 eV too high on average, and Al₂O₃'s and HfO₂'s on silicon 0.9 to 2.3 eV too high. Nine of the alloy channels weren't compared, SiGe among them. The channel's gap, which the barrier for electrons subtracts, is unchecked, as are the density, the permittivity and the bonds.", "properties": {}}, "caveats": ["By our own rule, a cell is partly crystallised if its cations' strongest Bragg peak is over half a perfect crystal's. Glassy ones have 0.15 to 0.4 of it, and some lie between.", "The hybrid's gaps of these glasses can miss those of real films by about 2 eV either way. Silica's is 9.9 eV against a measured 8.9 (Afanas'ev and Stesmans, 2000)."], "quench_ps": 13.8, "partly_crystallised": false, "density_g_cm3": 3.027, "optical_permittivity_zz": 2.395, "gap_ev": {"r2scan": 3.01, "hse06": 4.187, "dielectric_dependent_pbe0": 6.692, "dielectric_dependent_pbe0_with_vibrations": 6.306}, "cations": {"Al": {"anions_around": 4.438, "median_bond_angstrom": 1.789}, "Ge": {"anions_around": 4.208, "median_bond_angstrom": 1.765}}, "largest_force_left_ev_angstrom": 0.052, "structure_from_learned_potential": {"lattice_angstrom": [[12.227, 0.0, 0.0], [0.0, 12.227, 0.0], [0.0, 0.0, 12.227]], "sites_fractional": [["Al", 0.1842, 0.4615, 0.3538], ["O", 0.0993, 0.1012, 0.2927], ["Ge", 0.9054, 0.7567, 0.4176], ["O", 0.5921, 0.4177, 0.6176], ["Ge", 0.1955, 0.7301, 0.0955], ["Al", 0.1372, 0.1369, 0.9074], ["Al", 0.3, 0.9914, 0.0427], ["O", 0.0172, 0.8918, 0.6991], ["O", 0.1429, 0.0678, 0.7823], ["O", 0.6689, 0.4224, 0.0777], ["O", 0.291, 0.6134, 0.0806], ["Ge", 0.9782, 0.0939, 0.3778], ["Ge", 0.7755, 0.6509, 0.8165], ["O", 0.0629, 0.4648, 0.0427], ["O", 0.0879, 0.5649, 0.3766], ["O", 0.8955, 0.7436, 0.8514], ["O", 0.1774, 0.9244, 0.5903], ["Ge", 0.9638, 0.512, 0.4285], ["O", 0.4757, 0.5193, 0.9673], ["Al", 0.3446, 0.5443, 0.2087], ["O", 0.2674, 0.8279, 0.0203], ["O", 0.7219, 0.7368, 0.7118], ["Al", 0.1686, 0.7859, 0.3625], ["Ge", 0.5347, 0.9049, 0.9731], ["O", 0.7827, 0.5331, 0.7403], ["O", 0.4008, 0.9524, 0.9397], ["O", 0.248, 0.4865, 0.8399], ["O", 0.1017, 0.3331, 0.3069], ["O", 0.367, 0.6626, 0.8793], ["O", 0.803, 0.9402, 0.7181], ["Ge", 0.1639, 0.3921, 0.1022], ["Ge", 0.1291, 0.5506, 0.775], ["O", 0.9945, 0.9217, 0.1263], ["O", 0.6634, 0.6521, 0.9136], ["O", 0.9402, 0.2706, 0.1602], ["Ge", 0.139, 0.4188, 0.5808], ["Al", 0.9479, 0.3155, 0.2915], ["O", 0.4624, 0.2976, 0.0726], ["Ge", 0.35, 0.2706, 0.9706], ["O", 0.4182, 0.9134, 0.5386], ["O", 0.5348, 0.8678, 0.11], ["O", 0.1852, 0.7361, 0.2324], ["Ge", 0.2843, 0.3438, 0.7659], ["Al", 0.9017, 0.2189, 0.0381], ["O", 0.1569, 0.5532, 0.6385], ["O", 0.3588, 0.9974, 0.1754], ["Al", 0.0193, 0.988, 0.003], ["Ge", 0.5261, 0.6445, 0.8667], ["Ge", 0.3293, 0.5395, 0.9524], ["Ge", 0.1561, 0.9356, 0.7378], ["O", 0.8825, 0.6263, 0.4646], ["Al", 0.9591, 0.459, 0.9463], ["O", 0.316, 0.2131, 0.2654], ["O", 0.2286, 0.9171, 0.3741], ["Ge", 0.3793, 0.6536, 0.4492], ["Ge", 0.7495, 0.8479, 0.6253], ["Al", 0.4682, 0.4814, 0.6346], ["O", 0.6449, 0.9816, 0.9329], ["Ge", 0.7626, 0.0094, 0.0118], ["O", 0.1559, 0.3317, 0.6967], ["O", 0.8381, 0.5421, 0.9537], ["O", 0.2185, 0.2554, 0.8903], ["O", 0.4808, 0.7363, 0.4003], ["O", 0.4743, 0.498, 0.1869], ["O", 0.5025, 0.7949, 0.8789], ["O", 0.0003, 0.4266, 0.5403], ["O", 0.6449, 0.8651, 0.5367], ["O", 0.5443, 0.9367, 0.338], ["O", 0.0436, 0.8051, 0.4366], ["O", 0.1307, 0.6842, 0.8259], ["O", 0.7808, 0.1443, 0.0381], ["O", 0.8678, 0.7833, 0.2831], ["O", 0.0065, 0.0369, 0.5025], ["O", 0.7639, 0.9238, 0.1276], ["Ge", 0.0318, 0.7409, 0.91], ["O", 0.8842, 0.0048, 0.315], ["O", 0.358, 0.3973, 0.6601], ["Ge", 0.2875, 0.8919, 0.4997], ["Ge", 0.1742, 0.215, 0.2568], ["O", 0.4133, 0.5896, 0.5656], ["O", 0.1671, 0.0276, 0.0028], ["O", 0.9194, 0.219, 0.3902], ["O", 0.0138, 0.4888, 0.821], ["O", 0.8769, 0.9667, 0.9324], ["O", 0.4057, 0.3125, 0.8468], ["O", 0.3467, 0.1418, 0.0336], ["O", 0.2271, 0.4008, 0.4739], ["O", 0.5374, 0.1043, 0.1817], ["O", 0.3201, 0.5703, 0.3461], ["O", 0.2292, 0.4572, 0.2134], ["Al", 0.5282, 0.8605, 0.4561], ["Ge", 0.8808, 0.9104, 0.2111], ["O", 0.0032, 0.1374, 0.9672], ["O", 0.264, 0.8584, 0.7827], ["O", 0.2918, 0.4085, 0.0228], ["O", 0.2609, 0.7409, 0.4732], ["Al", 0.659, 0.4622, 0.7303], ["O", 0.0656, 0.6978, 0.0414], ["Al", 0.908, 0.9005, 0.8047], ["Al", 0.0195, 0.9073, 0.5501], ["Ge", 0.7478, 0.4253, 0.9568], ["Al", 0.4068, 0.1592, 0.1679], ["O", 0.0479, 0.8823, 0.896], ["O", 0.8715, 0.341, 0.9587], ["O", 0.1645, 0.2512, 0.1117], ["O", 0.536, 0.56, 0.7533], ["Al", 0.3454, 0.8154, 0.8882], ["O", 0.8959, 0.4412, 0.3287], ["O", 0.8717, 0.8407, 0.5335], ["Ge", 0.5013, 0.9691, 0.2116], ["Ge", 0.5278, 0.4268, 0.0787], ["O", 0.6609, 0.3886, 0.8543]]}, "structure_after_r2scan": {"lattice_angstrom": [[12.039, 0.02, -0.013], [0.02, 12.34, -0.016], [-0.013, -0.016, 12.284]], "sites_fractional": [["Al", 0.1842, 0.4596, 0.3542], ["O", 0.1011, 0.1019, 0.2966], ["Ge", 0.9055, 0.7592, 0.4136], ["O", 0.5922, 0.4153, 0.6197], ["Ge", 0.1941, 0.7292, 0.0959], ["Al", 0.1368, 0.137, 0.904], ["Al", 0.3019, 0.9957, 0.041], ["O", 0.0162, 0.8928, 0.6991], ["O", 0.1445, 0.0671, 0.7801], ["O", 0.6728, 0.4252, 0.0805], ["O", 0.2885, 0.611, 0.0826], ["Ge", 0.9775, 0.0953, 0.3805], ["Ge", 0.7764, 0.6485, 0.8147], ["O", 0.0646, 0.4656, 0.0472], ["O", 0.0849, 0.5615, 0.3725], ["O", 0.8951, 0.743, 0.85], ["O", 0.178, 0.9231, 0.5902], ["Ge", 0.9587, 0.5124, 0.4241], ["O", 0.4772, 0.519, 0.9697], ["Al", 0.3442, 0.5459, 0.2113], ["O", 0.2658, 0.8257, 0.0208], ["O", 0.7242, 0.7295, 0.7057], ["Al", 0.1723, 0.7889, 0.3608], ["Ge", 0.5349, 0.9029, 0.9723], ["O", 0.7838, 0.5293, 0.7425], ["O", 0.3995, 0.9508, 0.9399], ["O", 0.248, 0.4861, 0.8412], ["O", 0.1009, 0.3325, 0.3051], ["O", 0.365, 0.6608, 0.8827], ["O", 0.7983, 0.9343, 0.7198], ["Ge", 0.1656, 0.3903, 0.1049], ["Ge", 0.1309, 0.5544, 0.7755], ["O", 0.9959, 0.9272, 0.1263], ["O", 0.6636, 0.6538, 0.9109], ["O", 0.935, 0.2647, 0.1628], ["Ge", 0.1344, 0.4217, 0.582], ["Al", 0.9446, 0.3135, 0.292], ["O", 0.4666, 0.2992, 0.0733], ["Ge", 0.3535, 0.2719, 0.9707], ["O", 0.4229, 0.9085, 0.5395], ["O", 0.5371, 0.8677, 0.109], ["O", 0.1886, 0.7354, 0.2329], ["Ge", 0.2817, 0.3441, 0.7677], ["Al", 0.9009, 0.2204, 0.0369], ["O", 0.1548, 0.5555, 0.6388], ["O", 0.3603, 0.9997, 0.1731], ["Al", 0.0194, 0.989, 0.0011], ["Ge", 0.5242, 0.6423, 0.8674], ["Ge", 0.3287, 0.5381, 0.9551], ["Ge", 0.157, 0.9352, 0.7373], ["O", 0.8781, 0.6291, 0.4545], ["Al", 0.9611, 0.4628, 0.9497], ["O", 0.3182, 0.2133, 0.2632], ["O", 0.2343, 0.9172, 0.3744], ["Ge", 0.379, 0.6513, 0.451], ["Ge", 0.7507, 0.8426, 0.6246], ["Al", 0.4665, 0.4788, 0.6358], ["O", 0.6439, 0.9807, 0.9301], ["Ge", 0.7611, 0.0139, 0.009], ["O", 0.1496, 0.3372, 0.6991], ["O", 0.8378, 0.5434, 0.9554], ["O", 0.2188, 0.2547, 0.8887], ["O", 0.4813, 0.732, 0.4], ["O", 0.4758, 0.5011, 0.1883], ["O", 0.5011, 0.7925, 0.882], ["O", 0.9941, 0.4326, 0.5396], ["O", 0.6491, 0.8585, 0.5312], ["O", 0.5437, 0.9323, 0.3358], ["O", 0.0451, 0.8074, 0.433], ["O", 0.1356, 0.6862, 0.8286], ["O", 0.7768, 0.1488, 0.0291], ["O", 0.8672, 0.7902, 0.2806], ["O", 0.0056, 0.0351, 0.5027], ["O", 0.7622, 0.9335, 0.1276], ["Ge", 0.032, 0.7409, 0.91], ["O", 0.8814, 0.0093, 0.3153], ["O", 0.3543, 0.3961, 0.6607], ["Ge", 0.2898, 0.8903, 0.5012], ["Ge", 0.1743, 0.2145, 0.2563], ["O", 0.4128, 0.587, 0.5664], ["O", 0.1682, 0.0283, 0.9985], ["O", 0.9196, 0.2202, 0.3936], ["O", 0.0132, 0.4989, 0.8258], ["O", 0.8764, 0.9675, 0.9315], ["O", 0.4069, 0.3157, 0.8476], ["O", 0.3512, 0.1434, 0.032], ["O", 0.223, 0.4, 0.4755], ["O", 0.5427, 0.1022, 0.1817], ["O", 0.3185, 0.5686, 0.3485], ["O", 0.2323, 0.4543, 0.2154], ["Al", 0.5301, 0.8559, 0.4526], ["Ge", 0.8806, 0.9168, 0.2106], ["O", 0.0025, 0.1379, 0.9663], ["O", 0.2661, 0.8578, 0.7813], ["O", 0.2923, 0.407, 0.0232], ["O", 0.2607, 0.7409, 0.4737], ["Al", 0.6583, 0.459, 0.733], ["O", 0.0619, 0.6984, 0.0421], ["Al", 0.9069, 0.8989, 0.8054], ["Al", 0.0196, 0.9064, 0.5499], ["Ge", 0.749, 0.4268, 0.9582], ["Al", 0.4106, 0.1587, 0.1672], ["O", 0.0478, 0.8812, 0.8961], ["O", 0.8751, 0.3439, 0.9608], ["O", 0.1634, 0.2507, 0.112], ["O", 0.5332, 0.5571, 0.7549], ["Al", 0.343, 0.8136, 0.8906], ["O", 0.8906, 0.4387, 0.3267], ["O", 0.8748, 0.8378, 0.5338], ["Ge", 0.5045, 0.9687, 0.21], ["Ge", 0.5295, 0.4286, 0.0817], ["O", 0.6595, 0.389, 0.858]]}, "run_times": ["r²SCAN and HSE06 on the channel's crystal in our DFT code (8 atoms): 26 s on 16 vCPUs (Intel Xeon).", "melt, quench and vibrations of the glass with PET-MAD, 6 runs (112 atoms): 2,410 to 2,509 s each on 4 vCPUs (AMD EPYC).", "r²SCAN relaxation of the glass in our DFT code, 6 runs (112 atoms): 117 to 485 s each on 16 vCPUs (AMD EPYC, Intel Xeon).", "levels of the glass in our DFT code, once with HSE06 and twice with dielectric-dependent PBE0, 6 runs (112 atoms): 287 to 1,444 s each on 16 vCPUs (AMD EPYC, Intel Xeon).", "melt and quench of the insulator on the channel with PET-MAD, 10 runs (230 atoms): 515 to 1,377 s each on 16 vCPUs (AMD EPYC, Intel Xeon).", "r²SCAN relaxation of the stack in our DFT code, 10 runs (230 atoms): 91 to 261 s each on 16 vCPUs (AMD EPYC, Intel Xeon)."]}